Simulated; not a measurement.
{"material": "amorphous Sb₁₇Te₅₁Se₃₂", "nominal_atomic_percent": {"Sb": 17.0, "Se": 32.0, "Te": 51.0}, "how_its_cells_were_made": "A learned potential (a NEP) cooled 6 melts of about 100 atoms (starting temperature 1200 K) at 0.7 K/ps, under 0.3 GPa, and another, PET-MAD, annealed them. VASP, in r²SCAN+rVV10 without spin, then relaxed each glass's atoms and volume at 0 K. The melts were cooled under a load, which was chosen to bring six trial glasses near their measured densities. So fast a quench leaves more disorder than a real glass has, and the composition may really crystallise or unmix.", "cells": 6, "density": {"method": "The volume that VASP's r²SCAN+rVV10 gave after the learned potential's quench.", "known_error": "It was about 4% under the measured density in 32 chalcogenide glasses and films.", "g_per_cm3": 5.48}, "thermal_conductivity": {"method": "Calculated by the harmonic theory of Allen and Feldman, in r²SCAN+rVV10 without spin, by our plane-wave PAW DFT code. That relaxed each cell's atoms again at its volume, to 0.003 eV/Å, and found its force constants by perturbation theory, at 300 eV and Γ. They were interpolated to 4×4×4 wavevectors, with the long-ranged forces of the Born charges. Those forces are left out in cells 2, 3, 4 and 6, where the filled and empty levels at that k-point, which may be a defect's, lie within 0.5 eV, and the levels there are smeared by 0.05 eV. A mode's diffusivity sums its couplings to the others by the heat flux, and we gave that sum's delta function a Gaussian's standard deviation of 0.27 to 0.3 meV, which is four spacings of the lower half of the modes. The modes have Bose–Einstein statistics, and the structure is frozen at every temperature. Anharmonicity, the long free paths of sound waves, any electrons' heat and a film's interfaces are left out.", "known_error": "It usually reads low, and it failed its check on changes. For about 35 chalcogenide glasses and films at room temperature, it gave a median of about 0.75 of the measured value, and 0.6 to 1.15 for eight in ten. Most bulk selenides read about 0.7, as did Ge₂Sb₂Te₅, the best-measured film, while one laboratory's films and two Te-rich glasses mostly read high. It followed the changes among bulk Ge–Ga–Se glasses, but among like tellurides it did worse than assuming none. Other temperatures are unchecked, and many such glasses soften or crystallise below 600 K.", "numerical_tests": "In tests on about ten chalcogenide cells, another k-point moved the value at 300 K by up to 4%, and the recommended 500 eV by about 1% at most. Leaving out the Born charges' forces lowered it by 2 to 6%. VASP's force constants, with our own sum, gave 7% more in one cell. Twice the atoms moved GeSe₂'s by −1 ± 3%.", "cautions": ["Some of these results are doubtful; see the notes after them."], "at_300_k_w_per_m_k": 0.156, "its_standard_error_over_the_cells": 0.006, "by_cell_at_300_k_w_per_m_k": {"1": 0.167, "2": 0.127, "3": 0.156, "4": 0.164, "5": 0.157, "6": 0.164}, "thermal_diffusivity_at_300_k_mm2_per_s": 0.13, "by_temperature_w_per_m_k": {"100 K": 0.146, "150 K": 0.152, "200 K": 0.154, "250 K": 0.155, "300 K": 0.156, "400 K": 0.156, "500 K": 0.157, "600 K": 0.157}, "notes_on_the_results": {"cautions": ["In cells 1, 3, 4, 5 and 6, some interpolated modes away from Γ are imaginary, and are left out.", "In cell 1, halving or doubling the Gaussian changes the value at 100 K by 10%."]}}, "minimum_thermal_conductivity": {"method": "Cahill and Pohl's formula, for comparison, with the speeds of sound from Voigt's averages of VASP's r²SCAN+rVV10 elastic constants. For those a learned potential proposed how the ions follow a strain.", "known_error": "It reads high. For about 35 chalcogenides, the value at 300 K was a median 1.3 times the measured one, and 1.1 to 2.1 for eight in ten. Such cells' Young's moduli average about 14% under the measured ones, so the speeds are probably a little low.", "longitudinal_and_transverse_speeds_km_per_s": [2.19, 1.18], "at_300_k_w_per_m_k": 0.24, "at_high_temperature_w_per_m_k": 0.24}, "thermodynamics": {"method": "Our harmonic sums over the same r²SCAN+rVV10 modes of our DFT code, at constant volume.", "known_error": "They weren't checked against measurements. They leave out anharmonicity, expansion, the glass transition and the configurational entropy.", "heat_capacity_j_per_g_k": {"100 K": 0.184, "150 K": 0.204, "200 K": 0.212, "250 K": 0.216, "300 K": 0.219, "400 K": 0.221, "500 K": 0.222, "600 K": 0.223}, "vibrational_entropy_at_300_k_j_per_k_and_mole_of_atoms": 48.9, "zero_point_energy_mev_per_atom": 18.5}, "vibrations": {"method": "Our sums over the same harmonic r²SCAN+rVV10 modes and Allen–Feldman diffusivities of our DFT code, with the cells pooled. A participation ratio is 1 where all atoms share a mode's energy equally.", "known_error": "They weren't checked against measurements. In four cells of various glasses, VASP's wavenumbers agreed within about 5 cm⁻¹ (root mean square). So small a cell describes the lowest band poorly, and overstates a localised mode's participation ratio.", "columns": ["per cent of the modes", "their mean diffusivity in mm²/s", "per cent of the conductivity at 300 K", "their mean participation ratio at Γ", "per cent of the infrared intensity at Γ, by the Born charges of cells 1 and 5"], "by_wavenumber_per_cm": {"0 to 20": [3.9, 0.491, 15.1, 0.4, 1.5], "20 to 40": [12.2, 0.27, 26.0, 0.49, 5.8], "40 to 60": [15.2, 0.184, 22.0, 0.49, 8.4], "60 to 80": [14.7, 0.136, 15.7, 0.44, 13.6], "80 to 100": [11.8, 0.098, 9.0, 0.35, 12.5], "100 to 120": [8.1, 0.061, 3.8, 0.22, 11.4], "120 to 140": [6.6, 0.058, 2.9, 0.18, 12.3], "140 to 160": [7.5, 0.045, 2.5, 0.18, 10.4], "160 to 180": [6.7, 0.026, 1.3, 0.13, 9.6], "180 to 200": [5.9, 0.023, 1.0, 0.11, 8.1], "200 to 220": [5.8, 0.014, 0.6, 0.08, 5.5], "220 to 240": [1.3, 0.004, 0.0, 0.04, 0.9], "240 to 260": [0.2, 0.0, 0.0, 0.02, 0.1], "260 to 280": [0.1, 0.0, 0.0, 0.02, 0.0]}}, "run_times": ["r²SCAN+rVV10 relaxation, perturbation theory with a field and Allen–Feldman sums in our DFT code, 2 runs (96 atoms): 1,229 to 1,388 s each on 16 vCPUs (AMD EPYC).", "r²SCAN+rVV10 relaxation, perturbation theory and Allen–Feldman sums in our DFT code, 4 runs (96 to 104 atoms): 1,034 to 3,875 s each on 16 vCPUs (AMD EPYC)."]}